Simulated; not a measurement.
{"title": "On InF₃(01-12), one In atom takes 2 THF", "sort": "ligand addition", "process": "A model of a step in thermal atomic layer etching. Materials and reagents are varied systematically, so this pair needn't be a known or workable etch.", "surface": "InF₃(01-12). The reacting atom is one of the top In atoms, chosen for its low coordination. It starts with 6 F as neighbours, of which no F is terminal.", "notation": "Each energy is that of its equation's right side less the left, so it's negative where energy is released. What isn't in square brackets is a gas. THF is tetrahydrofuran.", "series": [{"series": "On fluorides and fluorinated surfaces, a metal atom takes 2 THF", "what_changes": "the surface", "here": "InF₃(01-12)"}, {"series": "On InF₃(01-12), one In atom takes 2 of a neutral base", "what_changes": "the ligand", "here": "THF"}, {"series": "On InF₃(01-12), one In atom takes one THF after another", "what_changes": "their number", "here": 2}], "method": {"slab": "The slab was cut from the crystal, at r²SCAN+rVV10's lattice, as a stoichiometric and nonpolar one whose ending the learned potential PET-MAD chose. Both its sides were relaxed in r²SCAN+rVV10 before its lowest atoms were held. As it relaxed, the face rebuilt itself, so that its top octahedra share edges in pairs, and none has a terminal F. For this record DFT relaxed all but the 24 held atoms of the slab's 96 (In₂₄F₇₂), in a periodic cell of 11.46 by 11.74 Å at 61° (1.17 nm²) that is 30 Å high.", "dft": "Plane-wave PAW DFT in our DFT code, with a cutoff of 570 eV (around which the plane waves fade out), the Γ point alone, Gaussian smearing of 0.02 eV and a dipole correction. Each gas is one molecule in a box, at the same cutoff. Structures were converged on r²SCAN+rVV10's own forces, to 0.03 eV/Å unless a doubt says otherwise, by our optimiser, in which a learned potential only chooses the next point. Each energy is then a single point with a search for lower electronic states, magnetic ones included. The values in HSE06-D3(BJ), rev-vdW-DF2, RPBE and ωB97M-V are such single points on r²SCAN+rVV10's structures, and not those methods' own minima or saddles. RPBE has no dispersion term, so can put a state that dispersion binds, as it does a large adsorbed molecule, far too high.", "search": "Each changed surface was searched with the potential PET-MAD-S 1.6, learned from r²SCAN without spin, with D3(BJ) added, in 192 to 480 relaxations from random starts, short hot dynamics, ligands placed anew and hops of anions. Only forms in which every ligand is whole and bonded to the reacting atom, and no other metal atom has moved by over 1.6 Å, were counted. Those counts include a deeper search, from new starts and with more moves of anions, for the surface without its In atom and 3 F. The vacancy was also searched without the limit on moves, which found nothing over 0.1 eV below the given form. More starts were then made from these states' forms and their relatives' (with other ligands, or more or fewer, on this slab or a like one), and most were first relaxed and ranked with a second learned potential. Such a start led DFT to the given form of [the surface without its In atom and 3 F]. This record's counts and times leave out that ranking, and the starts that weren't kept. Molecules' shapes and spins were searched with the learned potential OrbMol-v2. DFT relaxed the lowest one or few of each, and its own lowest is given. A lower form may exist.", "crystal": "The bulk crystal is InF₃ in the space group R-3c, relaxed in r²SCAN+rVV10, with a 5×5×5 mesh of k-points."}, "known_errors": ["This sort of step hasn't been checked against measurements on surfaces.", "A search with twice the effort and another seed led DFT to a form of one of the changed surfaces over 0.1 eV lower in 11 of 46 repeated cases (by up to 1.33 eV). Those repeats were made without any deeper search. On halides, slabs with 1.5 to 2.1 times the atoms changed 12 cases' energies by 0.076 eV on average (2.1% of their mean size), and by at most 0.22. VASP, on the same structures and where it found the same total moments, changed 26 cases' energies by 0.035 eV on average (1.3% of their mean size), and by at most 0.18. A finer k-mesh changed 24 cases' energies by 0.007 eV on average (0.2% of their mean size), and by at most 0.08.", "With two or more ligands on the atom, one search alone can miss a far lower form. ", "Molecules and crystals passed our check of the changes between like cases, against measured or tabulated enthalpies, which include the vibrations that these energies lack. r²SCAN+rVV10's mean errors, with their shares of the enthalpies' mean size, were 0.17 eV (5%) for 19 sublimations of halides, 0.10 eV (9%) for 13 gaseous dimers and adducts, 0.31 eV (33%) for 9 gas reactions that each exchange two to four F for Cl (half of it from InF₃ alone) and 0.33 eV (35%) for 4 reactions that form gaseous acetylacetonates. In the first two groups its values mostly lie above the enthalpies. On r²SCAN+rVV10's structures the four shares were 4, 8, 50 and 52% in HSE06-D3(BJ); 11, 10, 39 and 46% in rev-vdW-DF2; 43, 42, 41 and 53% in RPBE; 4, 5, 35 and 24% in ωB97M-V.", "Energies are electronic ones, extrapolated to no smearing, with no zero-point, thermal or entropy terms and no spin–orbit coupling. They hold for this slab and coverage, and the slab's size wasn't varied for this case.", "These are differences between minima. No barrier was calculated, nor any decomposition of the ligands, and each gas is the one written molecule, though some would condense or form larger ones."], "values": [{"quantity": "energy for the atom to leave as its plain halide", "definition": "[the starting surface] → [the surface without its In atom and 3 F] + InF₃", "eV": {"r²SCAN+rVV10": 4.86, "HSE06-D3(BJ)": 4.41, "rev-vdW-DF2": 3.85, "RPBE": 2.49, "ωB97M-V": 4.68}, "agreement": "The 4 methods with dispersion agree on the sign, and span 1.01 eV, or 21% of r²SCAN+rVV10's value. RPBE, without dispersion, has the same sign as r²SCAN+rVV10."}, {"quantity": "energy of the whole removal from this site", "definition": "[the starting surface] + 2 THF → [the surface without its In atom and 3 F] + InF₃(THF)₂", "eV": {"r²SCAN+rVV10": 2.39, "HSE06-D3(BJ)": 2.25, "rev-vdW-DF2": 1.77, "RPBE": 1.26, "ωB97M-V": 2.3}, "agreement": "The 4 methods with dispersion agree on the sign, and span 0.62 eV, or 26% of r²SCAN+rVV10's value. RPBE, without dispersion, has the same sign as r²SCAN+rVV10."}, {"quantity": "energy of the whole removal from the bulk crystal", "definition": "[one In atom's share of the bulk crystal] + 2 THF → InF₃(THF)₂", "eV": {"r²SCAN+rVV10": 1.2, "HSE06-D3(BJ)": 1.17, "rev-vdW-DF2": 0.86, "RPBE": 0.71, "ωB97M-V": 1.13}, "agreement": "The 4 methods with dispersion agree on the sign, and span 0.34 eV, or 28% of r²SCAN+rVV10's value. RPBE, without dispersion, has the same sign as r²SCAN+rVV10."}], "notes": ["In 144 relaxations, from the site as it was prepared, the potential found no minimum for the In atom with 2 THF on it, or for a state on the way to it. Most often a ligand was no longer bonded to the reacting atom. So the values that need it aren't given.", "With 1 THF, 1 of the surface's own F has gone to a new site, and that state's energy includes this, on which the methods can differ much."], "states": {"about": "All of these are r²SCAN+rVV10's, unless a key names another method. An atom's number is its place in the cell, and a bonded neighbour is any atom within about 1.3 times the sum of the covalent radii. A slab's gap and edges are those of the whole thin slab at its k-points, surface states and underside included, so they aren't the material's own. Where a molecule has no bound empty level, its LUMO is a state of its box. The dipole is the whole cell's, and is positive where its positive end is on top. Numbers differ from state to state. Positions are those of the reacting atom, its ligands and their bonded neighbours, or of the atoms around a vacancy, with the vacuum along +z.", "each": [{"state": "the starting surface", "formula": "In₂₄F₇₂", "bonded_neighbours_Å": {"In22": "F41 2.08, F42 2.08, F74 2.09, F86 2.09, F88 2.10, F91 2.13"}, "bonds_that_tie_it_to_the_surface_Å": {"In22": [2.08, 2.08, 2.09, 2.09, 2.1, 2.13]}, "bader_charges_e": {"In22": 2.23}, "gap_eV": {"r²SCAN+rVV10": 4.75, "HSE06-D3(BJ)": 6.19}, "band_edges_from_the_vacuum_eV": {"r²SCAN+rVV10": {"highest_filled": -9.62, "lowest_empty": -4.87}, "HSE06-D3(BJ)": {"highest_filled": -10.73, "lowest_empty": -4.55}}, "dipole_e_Å": -0.01, "positions_Å": "In22 2.01 -0.08 14.93; F41 0.46 1.10 15.64; F42 1.37 0.62 13.08; F74 3.32 1.38 15.64; F86 3.42 -1.03 13.72; F88 0.45 -1.48 14.90; F91 3.22 -1.28 16.20"}, {"state": "the surface with 1 THF on its In atom", "formula": "In₂₄C₄H₈OF₇₂", "other_starts_relaxed_by_dft_lie_higher_by_eV": [0.04, 0.07, 0.12], "bonded_neighbours_Å": {"In22": "F86 2.04, F42 2.06, F41 2.06, F88 2.10, F74 2.11, O97 2.15"}, "bonds_that_tie_it_to_the_surface_Å": {"In22": [2.04, 2.06, 2.06, 2.1, 2.11]}, "ligands'_bonds_to_metal_atoms_Å": ["THF: O97–In22 2.15"], "rise_from_its_starting_place_Å": 0.07, "bader_charges_e": {"In22": 2.22, "O97": -1.11, "sum over the ligands": 0.12}, "gap_eV": {"r²SCAN+rVV10": 3.02, "HSE06-D3(BJ)": 4.23}, "dipole_e_Å": 0.45}, {"state": "THF", "formula": "C₄H₈O", "bader_charges_e": {"O1": -1.09}}, {"state": "the surface without its In atom and 3 F", "formula": "In₂₃F₆₉", "other_starts_relaxed_by_dft_lie_higher_by_eV": [0.22, 0.49, 0.71, 0.75], "bonded_neighbours_Å": {"F41": "In21 2.05, In8 2.10", "In21": "F40 1.93, F34 2.05, F41 2.05, F81 2.09, F69 2.09", "F40": "In21 1.93", "F84": "In9 2.07, In23 2.17", "F72": "In20 2.10, In17 2.14", "In23": "F59 2.07, F75 2.09, F68 2.10, F87 2.10, F74 2.15, F84 2.17", "F87": "In23 2.10, In9 2.14", "In9": "F84 2.07, F77 2.09, F82 2.10, F88 2.10, F43 2.10, F87 2.14"}, "gap_eV": {"r²SCAN+rVV10": 3.93, "HSE06-D3(BJ)": 5.39}, "dipole_e_Å": -0.36, "positions_Å": "In9 -5.19 -0.58 14.92; In21 -0.12 1.24 14.42; In23 -7.16 -3.26 14.96; F40 -0.06 1.31 16.34; F41 1.30 0.51 13.12; F72 3.00 3.24 15.85; F84 -6.94 -1.30 14.07; F87 -6.02 -2.05 16.24"}, {"state": "InF₃(THF)₂", "formula": "InC₈H₁₆O₂F₃", "other_starts_relaxed_by_dft_lie_higher_by_eV": [0.06], "bonded_neighbours_Å": {"In1": "F2 1.97, F3 1.97, F4 1.99, O5 2.25, O18 2.25"}, "bader_charges_e": {"In1": 2.09, "F2": -0.74, "F3": -0.75, "F4": -0.77, "O5": -1.1, "O18": -1.1}, "homo_lumo_gap_eV": {"r²SCAN+rVV10": 5.84, "HSE06-D3(BJ)": 6.98}, "positions_Å": "In1 9.91 8.52 7.89; F2 9.45 10.33 7.29; F3 9.75 6.71 7.13; F4 10.73 8.51 9.70; O5 7.84 8.30 8.75; C6 7.57 7.07 9.47; C7 7.98 7.36 10.91; C8 7.85 8.90 11.04; C9 7.43 9.37 9.65; H10 8.13 6.29 8.97; H11 6.50 6.88 9.37; H12 7.35 6.82 11.61; H13 9.02 7.07 11.07; H14 7.11 9.19 11.79; H15 8.81 9.33 11.31; H16 6.34 9.46 9.55; H17 7.90 10.28 9.29; O18 11.91 8.72 6.89; C19 12.84 7.63 7.11; C20 13.61 8.01 8.37; C21 13.49 9.55 8.44; C22 12.66 9.92 7.21; H23 12.25 6.72 7.18; H24 13.49 7.58 6.23; H25 13.14 7.57 9.25; H26 14.64 7.67 8.32; H27 12.98 9.85 9.35; H28 14.46 10.05 8.41; H29 11.93 10.71 7.37; H30 13.28 10.16 6.34"}, {"state": "InF₃", "formula": "InF₃", "bonded_neighbours_Å": {"In1": "F4 1.92, F3 1.92, F2 1.92"}, "bader_charges_e": {"In1": 2.05, "F4": -0.68}}]}, "run_times": ["r²SCAN+rVV10 relaxation in our DFT code, with the learned potential PET-MAD choosing the steps, 15 runs (92 to 109 atoms): 27 to 75 s each on 16 vCPUs (AMD EPYC, AMD EPYC 9755, Intel Xeon).", "r²SCAN+rVV10 single point in our DFT code, with a search for lower electronic states, 15 runs (92 to 109 atoms): 34 to 144 s each on 16 vCPUs (AMD EPYC, AMD EPYC 9755, Intel Xeon).", "search for low forms with the learned potential PET-MAD and D3(BJ), 6 runs (92 to 109 atoms): 816 to 2,732 s each on 16 vCPUs (AMD EPYC, Intel Xeon).", "search for low forms with the learned potential PET-MAD and D3(BJ) (96 atoms): 1,426 s on 32 vCPUs (AMD EPYC).", "rev-vdW-DF2 single point in our DFT code, with a search for lower electronic states, 4 runs (92 to 109 atoms): 29 to 124 s each on 16 vCPUs (AMD EPYC, AMD EPYC 9755, Intel Xeon).", "RPBE single point in our DFT code, with a search for lower electronic states, 4 runs (92 to 109 atoms): 19 to 54 s each on 16 vCPUs (AMD EPYC, AMD EPYC 9755).", "HSE06-D3(BJ) single point in our DFT code, with a search for lower electronic states, 2 runs (92 to 96 atoms): 15 s each on one H200.", "ωB97M-V single point in our DFT code, with a search for lower electronic states, 2 runs (92 to 96 atoms): 20 to 52 s each on one H200.", "HSE06-D3(BJ) single point in our DFT code, with a search for lower electronic states, 2 runs (92 to 109 atoms): 12 to 21 s each on one H100.", "ωB97M-V single point in our DFT code, with a search for lower electronic states, 2 runs (92 to 109 atoms): 25 to 30 s each on one H100.", "search for a molecule's low forms with the learned potential OrbMol-v2, 3 runs (4 to 30 atoms): 20 to 165 s each on 8 vCPUs (AMD EPYC).", "r²SCAN+rVV10 relaxation of a molecule in our DFT code, with the learned potential OrbMol-v2 choosing the steps, 4 runs (4 to 30 atoms): 16 to 110 s each on 16 vCPUs (AMD EPYC, Intel Xeon).", "r²SCAN+rVV10 single point of a molecule in our DFT code, with a search for lower electronic states, 2 runs (4 to 13 atoms): 34 to 41 s each on 8 vCPUs (AMD EPYC).", "rev-vdW-DF2 single point of a molecule in our DFT code, with a search for lower electronic states, 2 runs (4 to 13 atoms): 21 to 26 s each on 8 vCPUs (AMD EPYC).", "RPBE single point of a molecule in our DFT code, with a search for lower electronic states, 2 runs (4 to 13 atoms): 11 to 13 s each on 8 vCPUs (AMD EPYC).", "HSE06-D3(BJ) single point of a molecule in our DFT code, with a search for lower electronic states, 2 runs (4 to 13 atoms): 23 to 38 s each on 8 vCPUs (AMD EPYC).", "a run of our DFT code that needed more memory (13 atoms): 41 s on 8 vCPUs (AMD EPYC).", "ωB97M-V single point of a molecule in our DFT code, with a search for lower electronic states (13 atoms): 18 s on one H200.", "r²SCAN+rVV10 single point of a molecule in our DFT code, with a search for lower electronic states, 2 runs (30 atoms): 88 to 94 s each on 16 vCPUs (AMD EPYC 9755, Intel Xeon).", "rev-vdW-DF2 single point of a molecule in our DFT code, with a search for lower electronic states (30 atoms): 47 s on 16 vCPUs (Intel Xeon).", "RPBE single point of a molecule in our DFT code, with a search for lower electronic states (30 atoms): 20 s on 16 vCPUs (AMD EPYC).", "HSE06-D3(BJ) single point of a molecule in our DFT code, with a search for lower electronic states (30 atoms): 86 s on 16 vCPUs (AMD EPYC).", "ωB97M-V single point of a molecule in our DFT code, with a search for lower electronic states (30 atoms): 275 s on 16 vCPUs (Intel Xeon 6975P-C).", "ωB97M-V single point of a molecule in our DFT code, with a search for lower electronic states (4 atoms): 58 s on 8 vCPUs (AMD EPYC).", "r²SCAN+rVV10 single point of the bulk crystal in our DFT code, with a search for lower electronic states (8 atoms): 4 s on 16 vCPUs (AMD EPYC).", "rev-vdW-DF2 single point of the bulk crystal in our DFT code, with a search for lower electronic states (8 atoms): 5 s on 16 vCPUs (AMD EPYC).", "RPBE single point of the bulk crystal in our DFT code, with a search for lower electronic states (8 atoms): 4 s on 16 vCPUs (AMD EPYC).", "HSE06-D3(BJ) single point of the bulk crystal in our DFT code, with a search for lower electronic states (8 atoms): 83 s on 16 vCPUs (AMD EPYC).", "ωB97M-V single point of the bulk crystal in our DFT code, with a search for lower electronic states (8 atoms): 22 s on one H200."]}